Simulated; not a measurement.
{"formula": "FrTa(PO4)2", "space_group": "C2/m", "property": "electric field gradients and quadrupole couplings", "method": {"name": "r²SCAN", "program": "dft", "known_error": "In our tests on 74 crystals, 83 quadrupole couplings of various elements lay typically 10% from the measured ones, and within 25% four times in five, though small ones can be far off."}, "notes": ["The gradients are for atoms at rest. Vzz is the tensor's principal value of largest size. A coupling is the size of eQVzz/h, for the isotope's tabulated quadrupole moment Q (Stone, IAEA, INDC(NDS)-0833, 2021). A site's number counts its element's sites in the structure's order.", "Spin–orbit coupling is left out, which can move the gradients at and beside Ta. In our tests it moved some heavy elements' by next to nothing, and Bi's in Bi₂Se₃ by over half.", "We haven't compared a gradient at Fr with measurement, so the known error doesn't cover it.", "The remaining notes are on the crystal's structure and ground state.", "Nearly all the compounds of Fr from which the hull is built are copies of like elements' compounds, so a missing competing phase is likelier than usual.", "In a wide-gap oxide of Ti, V, Nb, Ta, Mo or W, the gap in r²SCAN is typically 0 to 15% below the measured edge of absorption, by our tests."], "values": {"sites": {"Fr": {"Vzz_1e21_V_per_m2": 8.86, "asymmetry": 0.3}, "Ta": {"Vzz_1e21_V_per_m2": 6.2, "asymmetry": 0.67, "isotope": "181Ta", "quadrupole_coupling_size_MHz": 475, "highest_NQR_line_MHz": 96.9}, "P": {"Vzz_1e21_V_per_m2": -5.45, "asymmetry": 0.12}, "O1": {"Vzz_1e21_V_per_m2": 9.68, "asymmetry": 0.02, "Vzz_axis": "towards a neighbouring P", "isotope": "17O", "quadrupole_coupling_size_MHz": 5.99, "highest_NQR_line_MHz": 1.8}, "O2": {"Vzz_1e21_V_per_m2": 7.39, "asymmetry": 0.03, "Vzz_axis": "towards a neighbouring P", "isotope": "17O", "quadrupole_coupling_size_MHz": 4.57, "highest_NQR_line_MHz": 1.37}, "O3": {"Vzz_1e21_V_per_m2": 9.73, "asymmetry": 0.04, "Vzz_axis": "towards a neighbouring P", "isotope": "17O", "quadrupole_coupling_size_MHz": 6.02, "highest_NQR_line_MHz": 1.81}}}, "structure": {"cell": {"a": 8.768, "b": 5.251, "c": 9.08, "beta": 93.31}, "sites": [["Fr", "2a", 0, 0, 0], ["Ta", "2c", 0, 0, 0.5], ["P", "4i", 0.3555, 0, 0.6879], ["O", "4i", 0.2099, 0, 0.5812], ["O", "4i", 0.3228, 0, 0.8457], ["O", "8j", 0.0502, 0.2637, 0.3562]], "relaxed_in": "r²SCAN", "starting_structure": "a guess, made by putting other elements into another crystal's structure, with its cell estimated from like compounds, by learned potentials and a fit to DFT's volumes"}, "ground_state": {"method": "r²SCAN", "program": "dft", "energy_above_hull_meV_per_atom": 0, "magnetic_order": "none"}, "notes_on_the_results": {"notes": ["By Löwdin's projections, O1's p orbital along the axis of Vzz holds 1.54 electrons, and the two across it 1.76 each on average; O2's p orbital along the axis of Vzz holds 1.59 electrons, and the two across it 1.77 each on average; O3's p orbital along the axis of Vzz holds 1.54 electrons, and the two across it 1.77 each on average. These counts move charge from anions to cations, so they compare only between sites with like neighbours, and to about 0.03 electron. In our tests such counts followed large changes of a gradient, but not always those of about 10%."]}, "run_times": {"this_property": ["r²SCAN single point with electric field gradients (12 atoms, 180 k-points): 44 s on 4 vCPUs (Intel Xeon).", "r²SCAN single point (12 atoms, 180 k-points): 20 s on 4 vCPUs (AMD EPYC).", "Together these used 4.3 vCPU-minutes."]}}